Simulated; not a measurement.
{"formula": "Zr2B", "space_group": "C2/m", "property": "orbital make-up of the electronic states", "method": {"name": "r²SCAN, with Löwdin's projections of the states", "program": "our DFT code", "known_error": "In our tests on 61 crystals, our DFT code and VASP agreed within 0.05 eV on a centre and 1 point on a share nine times in ten, but another choice of orbitals often changes a share by 10 to 60% of itself, and typically moves a centre by 0.1 eV, or by 0.3 for an early metal's d and 0.7 for a metal's p."}, "notes": ["Our DFT code projects the states on free atoms' orbitals, made orthogonal by Löwdin's method, and our own script averages over energy, so counts and shares are approximate.", "A shell's centre is the mean energy of the middle 80% of its filled states, over all its element's atoms, and its marks are the means around their 10% and 90% points. Its count includes its share of the bonds, so a formally empty shell has one too.", "Energies are from the Fermi level, and states are counted down to −17 eV. A shell may have gaps between its marks, so its centre is a mean and needn't be a level. Weight in a distant band can pull a mark far out, and the centre too.", "Densities of states are of both spins, and are converged to about 5%, except beside narrow peaks and in dips. Those at the Fermi level are averaged over about 0.1 eV, so beside a steep edge they take in its tail.", "The rest of the states lies in shells that aren't named, such as most elements' outer s, or in no orbital, as between the atoms. Most metals' empty p shells aren't projected on, so their neighbours' counts and shares take in part of that weight."], "caution": "The crystal's structure or ground state is in some doubt; see the notes after the results.", "structure": {"cell": {"a": 10.506, "b": 3.442, "c": 7.431, "beta": 130.24}, "sites": [["Zr", "4i", 0.077, 0, 0.3705], ["Zr", "4i", 0.3217, 0, 0.9183], ["B", "4i", 0.4002, 0, 0.3575]], "relaxed_in": "r²SCAN", "starting_structure": "a calculated one from the Alexandria database"}, "values": {"filled_shells": {"Zr 4d": {"electrons_per_atom": 3.0, "centre_eV": -1.69, "lower_mark_eV": -4.5, "upper_mark_eV": -0.5}, "B 2p": {"electrons_per_atom": 2.6, "centre_eV": -2.71, "lower_mark_eV": -5.6, "upper_mark_eV": -0.8}}, "states_at_the_fermi_level_per_eV_per_atom": 0.4, "mean_states_per_eV_per_atom_in_ranges_from_the_fermi_level": {"−1.5 to 0 eV": 0.9, "−0.3 to 0 eV": 0.39, "0 to 0.3 eV": 0.55, "0 to 1.5 eV": 0.73}, "shares_at_the_fermi_level_percent": {"Zr 4d": 77, "B 2p": 9, "the rest": 14}, "states_at_the_fermi_level_per_eV_per_atom_of_its_element": {"Zr 4d": 0.46, "B 2p": 0.11}}, "ground_state": {"method": "r²SCAN", "program": "our DFT code", "energy_above_hull_meV_per_atom": 88, "magnetic_order": "none"}, "notes_on_the_results": {"notes": ["Within 1.5 eV of the Fermi level the density of states, per eV and atom and averaged over about 0.1 eV, is highest (1.28) at −1.05 eV. It stays above half of that from −2.03 to −0.33 eV, which reaches beyond those 1.5 eV. Within 1.5 eV of the Fermi level it is lowest (0.35) at −0.10 eV.", "The remaining notes are on the crystal's structure and ground state.", "Another structure of this formula, one from Alexandria in space group R-3m, lies 57 meV per atom below the crystal."]}, "run_times": {"this_property": ["Our DFT code, r²SCAN single point with density of states (6 atoms, 11×11×11 k-mesh, 21×21×21 k-mesh for the density of states): 84 s on 16 vCPUs (Intel Xeon)."]}}